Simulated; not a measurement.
{"formula": "Ti3Ni3Rh", "space_group": "P6_3/m", "property": "plasma frequency and Fermi velocity", "method": {"name": "r²SCAN", "program": "The DFT code and BoltzTraP2 26.3.1", "known_error": "In our tests on 28 metals, its plasma frequencies missed the measured ones by 13% in the median and were mostly too high, most of all in the magnets Fe and FeSn, at 1.7 and 2.6 times the measured."}, "notes": ["BoltzTraP2 interpolated the bands from 976 irreducible k-points. The sums over the Fermi surface are at 300 K, without spin–orbit coupling. The plasma frequency is Drude's, unscreened. All electrons are taken to have one mean free path λ, which isn't calculated. Correlations that make electrons heavier are left out."], "values": {"plasma_frequency_eV": 2.44, "rms_fermi_velocity_1e5_m_per_s": 2.02, "resistivity_times_mean_free_path_1e-16_ohm_m2": 19.1, "lowest_plasma_frequency_eV": 2.08, "highest_plasma_frequency_eV": 3.03, "resistivity_times_mean_free_path_along_best_axis_1e-16_ohm_m2": 11.8, "resistivity_times_mean_free_path_along_worst_axis_1e-16_ohm_m2": 27.7}, "structure": {"cell": {"a": 7.08, "c": 4.285}, "sites": [["Ti", "6h", 0.4329, 0.0921, 0.25], ["Ni", "6h", 0.0445, 0.8224, 0.25], ["Rh", "2c", "1/3", "2/3", 0.25]], "relaxed_in": "r²SCAN", "starting_structure": "a calculated one from the Alexandria database"}, "ground_state": {"method": "r²SCAN", "program": "dft", "energy_above_hull_meV_per_atom": 90, "magnetic_order": "none"}, "notes_on_the_results": {"notes": ["The plasma frequency is 2.08 eV in the ab plane and 3.03 along c, with a root mean square of 2.44. On their own k-mesh, these sums have 0.74 states per eV and atom at the Fermi level.", "The resistivity times λ is 27.7 × 10⁻¹⁶ Ω m² in the ab plane and 11.8 along c, with a harmonic mean of 19.1."]}, "run_times": {"this_property": ["r²SCAN single point with band energies, 8 runs (14 atoms, 324 k-points): from 13 s (bands at 54 k-points) to 33 s (bands at 320 k-points) on 16 vCPUs (Intel Xeon), summing to 3.3 min.", "BoltzTraP2, band interpolation and Boltzmann transport, 4 runs (14 atoms): from 3 s (8 bands, 54 irreducible k-points) to 8 s (9 bands, 976 irreducible k-points) on 4 vCPUs (AMD EPYC), summing to 17 s.", "Together these used 54 vCPU-minutes."]}}